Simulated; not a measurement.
{"defect": "a vacancy of O", "place": "3.9 Å from the electrode's outer plane at interface 2, in the amorphous ZrO₂", "stack": "amorphous ZrO₂ between TiN(001) electrodes with 5.2 more O per nm²", "series": ["A vacancy of O, in a stack of amorphous ZrO₂ between TiN(001) electrodes with 5.2 more O per nm², by its depth"], "model": "The clean cell has 298 atoms and an area of 116 Å², with sides of 10.8 and 10.8 Å. It repeats the electrode and the oxide with no vacuum, so it's a shorted capacitor with two interfaces, whose outer planes of metal are 19.7 Å apart. The electrode is 5 atomic planes of rock-salt TiN(001). It has r²SCAN's lattice. The oxide has 6 O atoms beyond its formula for each interface. So thin a glass lies partly in layers along the electrodes. The learned potential PET-MAD melted the oxide and cooled it over 19 ps to its bulk's density, with springs that kept the electrode whole and the layers from mixing. r²SCAN took the lowest of 3 such stacks, tried 28 local disturbances on it (none of the last round lowered it by over 0.06 eV), and relaxed its atoms and period. It is one model, and a real interface has many structures. A barrier comes from a straight line through the oxide's inner potentials, extended towards the metal, though in a glass they can bend. ", "method": "Plane-wave PAW DFT, with waves that fade out about a cutoff of 510 eV and end at 561, a shifted 2×2×1 k-mesh and 0.2 eV of Gaussian smearing, extrapolated to none. The meta-GGA r²SCAN and the screened hybrid HSE06 each relaxed all the atoms, and the meta-GGA LAK is a single point on r²SCAN's structures. Each functional's last run had a search for lower electronic states, and a free spin unless a note says otherwise. A hybrid gives the oxide the widest gap of these, and is the least suited to the metal. The learned potential PET-MAD relaxed 8 starts at this site. r²SCAN relaxed 1 of the resulting forms and the unrelaxed site, and then the lowest with its ions moved as for a higher and a lower charge. HSE06 began from r²SCAN's lowest, from any near rival of another charge, from the unrelaxed site, and with those moves if a level lay near the Fermi level. Before r²SCAN's lowest form was chosen, another learned potential relaxed 64 distortions of the best so far, which gave no new form to try. The lattice is the clean stack's. Every formation energy includes r²SCAN's step to a 4×4×1 mesh, which is +0.13 eV. The oxide's band edges are its bulk's in the same functional, lined up by the potential at its inner atoms. A glass's lie in the tails of its bands. The cell is neutral, so any charge on the defect comes from the electrodes, whose Fermi level sets it. Every value is for this cell's 8.6 × 10¹³ defects per cm², with no correction to a lone defect. Inside the oxide that density favours smaller charges, lowers a positive defect's levels and raises a negative one's. No value has vibrations or temperature.", "known_errors": "Against 10 measured barriers for electrons, in stacks with stoichiometric interfaces, HSE06 was 1.34 eV off on average (42% of their size), mostly too low. That failed our check, as it did no better between like cases than predicting no change. Against 8 measured barriers for electrons, in stacks with oxidised interfaces, HSE06 was 0.80 eV off on average (25% of their size), mostly too low. That failed our check, as it did no better between like cases than predicting no change. A defect's shift of the barrier had the measured sign in 9 of 9 cases in HSE06, as a median over sites, though 7 of those medians were under 0.1 eV. No formation energy or size of a shift was checked. Where this model's barriers differ from a real gate's, a defect inside the oxide can take another charge there, and its energy differs by about its charge times that. In r²SCAN, doubling the cell's area (at one k-point) lowered the formation energies of charged defects inside the oxide by 0.07 to 0.21 eV in HfO₂ (four cases, averaging 3.5% of their mean size) and by 0.4 to 0.5 eV in SiO₂ (three, 23%). It moved two in amorphous Al₂O₃ by −0.1 and +0.7 eV, the second of which had rebuilt the small cell's glass, and two at an interface by up to 0.06 eV. A harder search, from other random starts, agreed within 0.02 eV in 22 of 23 sampled cases, and lowered one O vacancy in a glass by 1.4 eV (23%). Both used only PET-MAD. Further starts from another learned potential lowered 5 of 50 cases by over 0.1 eV, by a median of 0.4 eV (19%) and up to 4.8, and the method says whether this case had those. No search annealed, so a lower form can still be missed, above all in a glass.", "notes": ["In every relaxation with HSE06 and r²SCAN the vacancy hopped or its surroundings rebonded, so those values are of what it became. The place, bonds and peaks given are the first site's, and it may now lie several Å from there.", "In r²SCAN O271 has left its site, 5.9 Å from the electrode's outer plane at interface 2, in the amorphous ZrO₂, for a place 1.9 Å away and 4.5 Å from the electrode's outer plane at interface 2, in the amorphous ZrO₂. So the values are of the defect together with that rearrangement.", "In HSE06 and r²SCAN the bonding also changed over 5 Å from the defect (10 bonds), which is particular to this model, and the bands' shifts include that dipole. Atoms there moved by up to 1.0 Å, so in another cell the energy could differ by half an eV or more."], "conventions": "A formation energy exchanges atoms with O₂ molecules. Edges and peaks count from the Fermi level, and the near atoms' places from the defect, with z rising through the oxide from interface 1 to 2. The barrier runs from the Fermi level to the oxide's conduction edge, and HSE06's is for its own relaxed stack. The bands' shift fades towards a far electrode because the two are shorted. A peak is one in the density of Kohn–Sham states on the oxide's atoms near the defect, between −5 and +2.8 eV, and isn't a charge transition level. An orbital of both spins that lay wholly on those atoms would count as two states. The energy of moving this site's O atom elsewhere is the vacancy's formation energy plus that of the O in its new place, in a separate cell with r²SCAN's structure, so the two don't interact. A negative scavenging energy means that the electrode's interior would take it. An O that is added at the interface often takes another's site and pushes that one along it or into the oxide, so its energy depends on this model's structure.", "the_site_in_the_clean_stack_in_r²SCAN": [{"atom": "O246", "bonds_angstrom": ["Zr 2.05", "Zr 2.07", "Zr 2.14"], "bader_charge": -1.31}], "formation_energy_eV": {"HSE06": 3.23, "LAK": 3.45, "r²SCAN": 3.44}, "scavenging_energies_eV": {"on an inner site of the electrode's N, which is pushed towards the interface or into it": {"HSE06": 3.06, "LAK": 3.49, "r²SCAN": 3.25}, "in a vacancy of N that the electrode already has": {"HSE06": -1.11, "LAK": -1.17, "r²SCAN": -1.3}}, "moving_its_O_to_the_nearer_interface_eV": {"HSE06": 2.0, "LAK": 1.7, "r²SCAN": 1.81}, "electron_barrier_of_the_clean_interface_eV": {"HSE06": 1.86, "LAK": 1.61, "r²SCAN": 1.62}, "agreement_of_the_functionals": {"formation_energy": "the same sign in all, with a spread of 0.22 eV, or 7% of its mean size"}, "relaxed_structure": {"HSE06": {"bonds_angstrom": {"Zr226": {"O261": 2.04, "O276": 2.06, "O240": 2.08, "O239": 2.11, "O230": 2.23, "O271": 2.23, "O241": 2.74}, "Zr191": {"O271": 2.06, "O257": 2.06, "O181": 2.07, "O251": 2.16, "O159": 2.2, "O214": 2.22}, "Zr250": {"O146": 1.98, "O243": 2.03, "O168": 2.08, "O271": 2.21, "O240": 2.22, "O207": 2.32}}, "distances_across_the_vacancy_angstrom": {"Zr226–Zr250": {"now": 3.46, "clean": 3.31}, "Zr191–Zr250": {"now": 3.94, "clean": 3.43}, "Zr226–Zr191": {"now": 3.73, "clean": 3.78}}, "new_bonds_between_host_atoms_angstrom": {"Zr141–O282": 2.38, "O160–Zr247": 2.8, "Zr162–O198": 2.32, "O207–Zr250": 2.32, "O209–Zr231": 2.55, "O215–Zr249": 2.32, "Zr226–O271": 2.23, "Zr233–O294": 2.36}, "broken_bonds_angstrom": {"Zr141–O235": 3.02, "Zr171–O207": 2.83, "O179–Zr256": 3.23, "Zr197–O271": 3.14, "O215–Zr247": 3.38, "O234–Zr275": 3.11, "Zr249–O271": 4.25, "Zr250–O259": 3.26}, "largest_move_of_a_host_atom_angstrom": {"within 5 Å": 1.85, "beyond": 0.97}, "near_atoms_angstrom": {"O271": [-0.04, -0.21, -0.54], "Zr226": [1.73, 0.78, 0.38], "Zr191": [-0.85, -1.91, 0.27], "Zr250": [-0.79, 1.37, -1.9], "O240": [0.89, 2.29, -0.78], "O230": [0.39, 1.8, 1.83], "O181": [-1.63, -0.96, 1.94], "O261": [2.51, -0.96, -0.37], "O159": [-2.79, -1.15, -0.42], "O146": [-1.74, 2.48, -0.58], "O241": [2.17, -1.28, 2.13], "O251": [0.45, -2.9, 1.69], "O214": [0.54, -3.26, -0.83], "O259": [1.9, -0.17, -2.89], "Zr233": [-0.61, 3.33, 0.84], "Zr197": [2.0, -2.1, -2.01], "O243": [-1.36, 0.01, -3.3], "O276": [3.23, 0.77, 1.8], "O239": [3.44, 1.53, -0.61], "O257": [-1.92, -3.6, -0.23], "O168": [0.0, 2.77, -3.22], "O207": [-2.7, 2.14, -2.98]}}, "r²SCAN": {"bonds_angstrom": {"Zr226": {"O261": 2.05, "O276": 2.06, "O240": 2.09, "O239": 2.13, "O271": 2.23, "O230": 2.23, "O241": 2.67}, "Zr191": {"O257": 2.05, "O271": 2.07, "O181": 2.08, "O251": 2.14, "O159": 2.2, "O214": 2.22}, "Zr250": {"O146": 1.98, "O243": 2.05, "O168": 2.06, "O271": 2.17, "O240": 2.22, "O207": 2.39}}, "distances_across_the_vacancy_angstrom": {"Zr226–Zr250": {"now": 3.45, "clean": 3.32}, "Zr191–Zr250": {"now": 3.91, "clean": 3.42}, "Zr226–Zr191": {"now": 3.71, "clean": 3.79}}, "new_bonds_between_host_atoms_angstrom": {"Zr140–O268": 2.28, "O160–Zr247": 2.83, "O207–Zr250": 2.39, "Zr226–O271": 2.23, "Zr233–O294": 2.35}, "broken_bonds_angstrom": {"Zr140–O160": 3.03, "Zr197–O271": 3.19, "Zr249–O271": 4.17, "Zr250–O259": 3.22}, "largest_move_of_a_host_atom_angstrom": {"within 5 Å": 1.87, "beyond": 0.64}}}, "electrons": {"HSE06": {"oxide_edges_nearest_the_defect_in_the_clean_stack_eV": {"valence": -3.18, "conduction": 1.88}, "those_edges_as_the_layer_of_defects_shifts_them_eV": {"valence": -3.41, "conduction": 1.65}, "peaks_that_it_adds_in_that_gap": [{"eV": -3.21, "state": "filled", "states_on_the_near_atoms": 0.4, "mostly_on": ["O241", "O243", "O259", "O251"]}], "bader_electrons_gained_by_the_electrode": 0.71, "bader_charges": {"Zr226": 2.72, "Zr191": 2.72, "Zr250": 2.7}, "their_changes_from_the_clean_stack": {"Zr226": 0.01, "Zr191": -0.04, "Zr250": 0.0}, "spin_on_the_near_atoms_muB": 0.0, "shift_of_the_oxide's_bands_eV_by_distance_from_that_interface": {"5 Å": -0.23, "8 Å": -0.26, "11 Å": -0.26, "13 Å": -0.21, "16 Å": -0.16}}, "LAK": {"oxide_edges_nearest_the_defect_in_the_clean_stack_eV": {"valence": -2.46, "conduction": 1.63}, "those_edges_as_the_layer_of_defects_shifts_them_eV": {"valence": -2.74, "conduction": 1.35}, "peaks_that_it_adds_in_that_gap": "none found", "bader_electrons_gained_by_the_electrode": 0.71, "bader_charges": {"Zr226": 2.7, "Zr191": 2.7, "Zr250": 2.68}, "their_changes_from_the_clean_stack": {"Zr226": 0.01, "Zr191": -0.04, "Zr250": -0.02}, "spin_on_the_near_atoms_muB": 0.0, "shift_of_the_oxide's_bands_eV_by_distance_from_that_interface": {"5 Å": -0.28, "8 Å": -0.34, "10 Å": -0.27, "13 Å": -0.24, "16 Å": -0.18}}, "r²SCAN": {"oxide_edges_nearest_the_defect_in_the_clean_stack_eV": {"valence": -2.36, "conduction": 1.64}, "those_edges_as_the_layer_of_defects_shifts_them_eV": {"valence": -2.63, "conduction": 1.37}, "peaks_that_it_adds_in_that_gap": "none found", "bader_electrons_gained_by_the_electrode": 0.69, "bader_charges": {"Zr226": 2.67, "Zr191": 2.67, "Zr250": 2.65}, "their_changes_from_the_clean_stack": {"Zr226": 0.01, "Zr191": -0.04, "Zr250": -0.01}, "spin_on_the_near_atoms_muB": 0.0, "shift_of_the_oxide's_bands_eV_by_distance_from_that_interface": {"5 Å": -0.27, "8 Å": -0.33, "10 Å": -0.27, "13 Å": -0.24, "16 Å": -0.17}}}, "run_times": ["search of the defect's forms with the learned potential PET-MAD, 5 runs (297 to 299 atoms): 159 to 571 s each on 16 vCPUs (AMD EPYC, Intel Xeon).", "relaxation with r²SCAN, 18 runs (297 to 299 atoms): 122 to 925 s each on 16 vCPUs (AMD EPYC, Intel Xeon).", "single point with r²SCAN, 11 runs (297 to 299 atoms): 236 to 1,132 s each on 32 vCPUs (AMD EPYC, Intel Xeon).", "relaxation with r²SCAN, 4 runs (297 atoms): 518 to 2,007 s each on 32 vCPUs (AMD EPYC, AMD EPYC 9755, Intel Xeon).", "relaxations with a learned potential, and not DFT, 5 runs (297 to 299 atoms): 11 to 18 s each on one shared H100.", "single point with r²SCAN (297 atoms): 17 s on one H100.", "relaxation with r²SCAN (298 atoms): 20 s on one H100.", "single point with HSE06, 6 runs (297 to 299 atoms): 178 to 221 s each on one H200.", "relaxation with HSE06 (298 atoms): 37 s on one H200.", "relaxation with HSE06, 3 runs (297 to 298 atoms): 47 to 211 s each on one H100.", "single point with HSE06 (297 atoms): 168 s on one H100.", "single point with LAK, 5 runs (297 to 299 atoms): 547 to 1,305 s each on 32 vCPUs (AMD EPYC, Intel Xeon).", "single point with LAK (297 atoms): 38 s on one H100.", "survey of an interstitial's places with the learned potential PET-MAD, 2 runs (299 atoms): 156 to 189 s each on 16 vCPUs (AMD EPYC).", "single point with PBEsol, 5 runs (297 to 299 atoms): 417 to 1,235 s each on 32 vCPUs (AMD EPYC, Intel Xeon)."]}